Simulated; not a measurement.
{"formula": "Ba2CrF6", "space_group": "Cmce", "property": "refractive index and optical absorption", "method": {"name": "r²SCAN+U by independent particles, moved to HSE06's gap, without excitons, local fields, phonons or spin–orbit coupling", "program": "dft", "known_error": "We have no test on magnets, and in our tests on 54 other crystals with direct gaps over 1.2 eV, it missed the refractive index measured below the gap by 3% on average."}, "notes": ["In a magnet one shift for all transitions is crude, and those within an ion's own shell, which colour many such crystals, are missing.", "The onsets share the error of HSE06's gap. In our tests on 44 magnetic insulators of 3d metals, HSE06 missed the measured gap, mostly an edge of absorption, by 0.7 eV on average, and was usually too wide.", "Coordinates of k are in the reciprocal axes of the conventional cell.", "The remaining notes are on the crystal's structure and ground state.", "In our tests on five chlorides and bromides, the gap in r²SCAN with a U was up to 1.5 eV too narrow. We have tested no fluoride, whose gap may be several eV too narrow.", "r²SCAN+U can choose the wrong magnetic order, or give one to a crystal that really has none."], "caution": "Some of these results are doubtful; see the notes after them.", "structure": {"cell": {"a": 15.962, "b": 5.915, "c": 5.991}, "sites": [["Ba", "8d", 0.3468, 0, 0], ["Cr", "4a", 0, 0, 0], ["F", "8d", 0.1224, 0, 0], ["F", "8e", 0.25, 0.2481, 0.25], ["F", "8f", 0, 0.199, 0.6483]], "relaxed_in": "r²SCAN+U (U = 1 eV on Cr)", "starting_structure": "a calculated one from the Alexandria database"}, "values": {"refractive_index_at_long_wavelengths": 1.58, "electronic_permittivity": 2.49, "refractive_index_at_589_nm": 1.59, "refractive_index_at_589_nm_by_polarisation": {"along a": 1.58, "along b": 1.6, "along c": 1.61}, "birefringence_at_long_wavelengths": 0.02, "birefringence_at_589_nm": 0.03, "abbe_number": 49, "onset_of_direct_absorption_at_1_per_μm_eV": 4.18, "onset_above_band_gap_eV": 0.08, "onset_of_direct_absorption_at_10_per_μm_eV": 4.24, "direct_absorption_at_589_nm_per_μm": 0, "efficiency_of_an_ideal_solar_cell_0.5_μm_thick_by_direct_absorption_percent": 0.0}, "ground_state": {"method": "r²SCAN+U", "program": "dft", "energy_above_hull_meV_per_atom": 34, "magnetic_order": "ferromagnetic", "kind_of_order_is_decided_in_this_method": false}, "notes_on_the_results": {"notes": ["Every transition is moved up by 1.63 eV, which makes the least direct gap 4.18 eV, as in HSE06. The band gap in HSE06 is 4.10 eV, and without a phonon or the flip of a spin nothing is absorbed between the two.", "The transition across r²SCAN+U's least direct gap, at a point near k = (1, 0, 0.25), is weak: its Kane energy 2|p|²/m is 0.23 eV, as a mean over polarisations (0.00 along a, 0.00 along b and 0.69 along c). No transition at that point up to 3.0 eV higher has a mean Kane energy of 1 eV. But absorption is strong just above that gap, so the transition across the least direct gap doesn't describe the edge.", "Some polarisation reaches 1 per μm at 4.18 eV, but from 4.78 to 5.23 eV none does, and only at 6.59 eV do they all. By axis, it is first reached at 6.59 eV along a, 4.18 eV along b and 4.18 eV along c. In between, the strongest absorption falls back to 0.02 per μm, at 4.84 eV.", "Up to 11 eV, the mean ε₂, smoothed, has peaks of 0.89 at 4.4 eV and 0.23 at 6.1 eV.", "A weaker band lies below the main absorption, and the onset at 1 per μm may be either's.", "The remaining notes are on the crystal's structure and ground state.", "The lowest calculated mixture of competing phases rests on the fitted energy of Cr, with which that metal's compounds are usually off by 0.1 eV for each of its atoms, and seldom by over 0.3. Alloys and other metal-rich compounds of Cr are left out in r²SCAN+U, and one of them might lower the mixture.", "The magnetic order is undecided, since the lowest states are too close to rank with confidence."]}, "run_times": {"this_property": ["HSE06 single point with band energies (18 atoms, 36 k-points, bands at 6 k-points, spin-polarised): 2.3 min on 16 vCPUs (Intel Xeon).", "r²SCAN+U single point with independent-particle optics, 2 runs (18 atoms, 160 k-points, spin-polarised): 44 s (1 k-point for the optics, 60 empty bands) and 13 min (89 empty bands) on 16 vCPUs (AMD EPYC).", "Together these used 4.3 vCPU-hours."]}}